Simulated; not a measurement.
{"formula": "ZrGeTe4", "space_group": "Cmc2_1", "property": "Bader charges", "method": {"name": "r²SCAN+rVV10, with Bader's analysis of the density", "program": "our DFT code", "known_error": "In our tests on over 100 crystals, our DFT code's and VASP's mean charges of an element differed by 0.01 e in the median, and by about 0.3 e at most, in perchlorates, where our DFT code's match a calculation with all the electrons."}, "notes": ["Sites are numbered by element in the order of the structure's list, and are given only where an element's atoms differ by 0.05 e or more.", "A Bader charge is not an oxidation state: in a salt it's usually smaller, and in an alloy it also counts how the atoms share the space.", "Our own script averages the atoms' charges, and gives any maximum of the density on a bond between two like atoms of a non-metal or metalloid to those atoms.", "The values leave out spin–orbit coupling."], "caution": "The crystal's structure or ground state is in some doubt; see the notes after the results.", "values": {"mean_charges_e": {"Zr": 1.69, "Ge": 0.22, "Te": -0.48}, "charges_of_unlike_sites_e": {"Te1": -0.44, "Te2": -0.69, "Te3": -0.4, "Te4": -0.38}, "mean_basin_volumes_Å3": {"Zr": 14.8, "Ge": 19.9, "Te": 36.2}}, "structure": {"cell": {"a": 4.007, "b": 16.195, "c": 11.078}, "sites": [["Zr", "4a", 0, 0.1529, 0], ["Ge", "4a", 0, 0.2716, 0.1911], ["Te", "4a", 0, 0.1208, 0.7264], ["Te", "4a", 0, 0.2218, 0.4233], ["Te", "4a", 0, 0.3994, 0.6859], ["Te", "4a", 0, 0.4815, 0.4698]], "relaxed_in": "r²SCAN+rVV10", "starting_structure": "a measured one from the Crystallography Open Database"}, "ground_state": {"method": "r²SCAN+rVV10", "program": "our DFT code", "energy_above_hull_meV_per_atom": 0, "magnetic_order": "none"}, "notes_on_the_results": {"notes": ["The remaining notes are on the crystal's structure and ground state.", "In r²SCAN+rVV10, a gap as narrow as this crystal's is often half the real one, or less."]}, "run_times": {"this_property": ["Our DFT code, r²SCAN+rVV10 single point with Bader charges (12 atoms, 120 k-points): 32 s on 4 vCPUs (AMD EPYC)."]}}